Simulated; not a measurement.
{"formula": "CaNTe", "space_group": "P2_1/c", "property": "electric field gradients and quadrupole couplings", "method": {"name": "r²SCAN+rVV10", "program": "dft", "known_error": "In our tests on 74 crystals, 83 quadrupole couplings of various elements lay typically 10% from the measured ones, and within 25% four times in five, though small ones can be far off."}, "notes": ["The gradients are for atoms at rest. Vzz is the tensor's principal value of largest size. A coupling is the size of eQVzz/h, for the isotope's tabulated quadrupole moment Q (Stone, IAEA, INDC(NDS)-0833, 2021).", "Spin–orbit coupling is left out, which can move the gradients at and beside Te. In our tests it moved some heavy elements' by next to nothing, and Bi's in Bi₂Se₃ by over half.", "The remaining notes are on the crystal's structure and ground state.", "The gap in r²SCAN+rVV10 is typically 20 to 30% too narrow, by our tests.", "With spin–orbit coupling a gap in r²SCAN+rVV10 is usually too narrow, so it needn't be nearer the real one than the gap without."], "values": {"sites": {"Ca": {"Vzz_1e21_V_per_m2": 1.61, "asymmetry": 0.02, "isotope": "43Ca", "quadrupole_coupling_size_MHz": 1.59, "highest_NQR_line_MHz": 0.341}, "N": {"Vzz_1e21_V_per_m2": -10.1, "asymmetry": 0.02, "Vzz_axis": "towards a neighbouring N", "isotope": "14N", "quadrupole_coupling_size_MHz": 4.98, "highest_NQR_line_MHz": 3.76}, "Te": {"Vzz_1e21_V_per_m2": -1.02, "asymmetry": 0.72}}}, "structure": {"cell": {"a": 9.361, "b": 4.4, "c": 8.878, "beta": 103.75}, "sites": [["Ca", "4e", 0.1619, 0.2485, 0.4156], ["N", "4e", 0.4471, 0.0596, 0.4868], ["Te", "4e", 0.1853, 0.7498, 0.1714]], "relaxed_in": "r²SCAN+rVV10", "starting_structure": "a calculated one from the Alexandria database"}, "ground_state": {"method": "r²SCAN+rVV10", "program": "dft", "energy_above_hull_meV_per_atom": 102, "magnetic_order": "none"}, "notes_on_the_results": {"notes": ["Among the atoms of N, Vzz lies along 2 different directions.", "By Löwdin's projections, N's p orbital along the axis of Vzz holds 1.34 electrons, and the two across it 1.01 each on average. These counts move charge from anions to cations, so they compare only between sites with like neighbours, and to about 0.03 electron. In our tests such counts followed large changes of a gradient, but not always those of about 10%."]}, "run_times": {"this_property": ["r²SCAN+rVV10 single point with electric field gradients (12 atoms, 100 k-points): 10 s on 16 vCPUs (AMD EPYC).", "r²SCAN+rVV10 single point (12 atoms, 100 k-points): 13 s on 16 vCPUs (AMD EPYC).", "Together these used 6.1 vCPU-minutes."]}}